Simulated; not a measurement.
{"formula": "RbHS2O7", "space_group": "P2_1/c", "property": "spin–orbit splittings at the band edges", "method": {"name": "r²SCAN with spin–orbit coupling", "program": "dft", "known_error": "In our tests on 11 semiconductors with no atom heavier than tellurium, r²SCAN's split-off energies were typically 5% under the measured ones (in Carrier and Wei, arXiv:cond-mat/0403409), while its gaps are usually too narrow, and its spin splittings have had only one test against measurement (Sakano et al., arXiv:1205.3005)."}, "notes": ["The bands, and so the gap, were made self-consistent with spin–orbit coupling, with no atom moved.", "The crystal has an inversion, which with time reversal keeps every level twofold, so no band's spins are split.", "Coordinates of k are in the reciprocal axes of the conventional cell.", "The remaining notes are on the crystal's structure and ground state.", "The gap in r²SCAN is typically 20 to 30% too narrow, by our tests."], "values": {"r²SCAN_gap_without_the_coupling_eV": 6.25, "r²SCAN_gap_with_the_coupling_eV": 6.25, "valence_top_at": "near k = (0.17, 0, 0.17)", "conduction_bottom_at": "Γ", "valence_spin_splitting_meV": 0, "valence_spin_splitting_coefficient_α_eV_Å": 0, "conduction_spin_splitting_meV": 0, "conduction_spin_splitting_coefficient_α_eV_Å": 0}, "structure": {"cell": {"a": 7.316, "b": 10.857, "c": 8.614, "beta": 106.52}, "sites": [["Rb", "4e", 0.1563, 0.1997, 0.0336], ["H", "4e", 0.393, 0.5522, 0.2067], ["S", "4e", 0.1795, 0.5568, 0.8912], ["S", "4e", 0.4163, 0.5947, 0.679], ["O", "4e", 0.0205, 0.6253, 0.7928], ["O", "4e", 0.1877, 0.0718, 0.3543], ["O", "4e", 0.2258, 0.5878, 0.0619], ["O", "4e", 0.2424, 0.5925, 0.5509], ["O", "4e", 0.3747, 0.6197, 0.8479], ["O", "4e", 0.4377, 0.1815, 0.823], ["O", "4e", 0.4935, 0.0383, 0.1941]], "relaxed_in": "r²SCAN", "starting_structure": "a calculated one from the Materials Project"}, "ground_state": {"method": "r²SCAN", "program": "dft", "energy_above_hull_meV_per_atom": 0, "magnetic_order": "none"}, "notes_on_the_results": {"notes": ["Without the coupling, neither edge is a threefold level that lies clear of the other bands, so no split-off energy is given."]}, "run_times": {"this_property": ["r²SCAN+SOC single point with band energies (44 atoms, 20 k-points, with a search for the band edges over many further k-points): 39 s on 16 vCPUs (AMD EPYC)."]}}